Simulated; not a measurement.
{"formula": "Cu2Fe2Br7", "space_group": "C2/c", "property": "Bader charges", "method": {"name": "r²SCAN+U+rVV10 (U = 2.5 eV on Fe), with Bader's analysis of the density", "program": "our DFT code", "known_error": "In our tests on over 100 crystals, our DFT code's and VASP's mean charges of an element differed by 0.01 e in the median, and by about 0.3 e at most, in perchlorates, where our DFT code's match a calculation with all the electrons."}, "notes": ["Sites are numbered by element in the order of the structure's list, and are given only where an element's atoms differ by 0.05 e or more.", "A Bader charge is not an oxidation state: in a salt it's usually smaller, and in an alloy it also counts how the atoms share the space.", "Our own script averages the atoms' charges, and gives any maximum of the density on a bond between two like atoms of a non-metal or metalloid to those atoms.", "The remaining notes are on the crystal's structure and ground state.", "r²SCAN binds monovalent Cu in halides too weakly against divalent Cu and the metal, by 0.3 to 0.5 eV for each Cu atom in our tests against measurement. So it makes the real CuCl, CuBr and CuI unstable, and halides with less Cu too stable.", "In our tests on five chlorides and bromides, the gap in r²SCAN with a U was up to 1.5 eV too narrow.", "r²SCAN+U+rVV10 can choose the wrong magnetic order, or give one to a crystal that really has none."], "caution": "The crystal's structure or ground state is in some doubt; see the notes after the results.", "values": {"mean_charges_e": {"Cu": 0.65, "Fe": 1.22, "Br": -0.53}, "charges_of_unlike_sites_e": {"Br1": -0.6, "Br2": -0.55, "Br3": -0.53, "Br4": -0.49}, "mean_basin_volumes_Å3": {"Cu": 14.1, "Fe": 14.2, "Br": 37.2}}, "structure": {"cell": {"a": 9.658, "b": 10.739, "c": 12.989, "beta": 108.08}, "sites": [["Cu", "8f", 0.0583, 0.1551, 0.1652], ["Fe", "8f", 0.1927, 0.4783, 0.2047], ["Br", "4e", 0, 0.5974, 0.25], ["Br", "8f", 0.1122, 0.3243, 0.064], ["Br", "8f", 0.1048, 0.0587, 0.6329], ["Br", "8f", 0.2001, 0.163, 0.3653]], "relaxed_in": "r²SCAN+U+rVV10 (U = 2.5 eV on Fe)", "starting_structure": "a calculated one from the Alexandria database"}, "ground_state": {"method": "r²SCAN+U+rVV10", "program": "our DFT code", "energy_above_hull_meV_per_atom": 104, "magnetic_order": "antiferromagnetic"}, "notes_on_the_results": {"notes": ["The remaining notes are on the crystal's structure and ground state.", "The crystal's relaxation moved far from the starting structure."]}, "run_times": {"this_property": ["Our DFT code, r²SCAN+U+rVV10 single point with Bader charges (22 atoms, 60 k-points, spin-polarised): 2.2 min on 16 vCPUs (Intel Xeon)."]}}